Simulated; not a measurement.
{"film": "amorphous In–Ga–Zn oxide (In:Ga:Zn = 2:1:2)", "defect": "one added H", "method": "Plane-wave PAW DFT in VASP 6.6.1, with the potentials In_d, Ga_d_GW, Zn, O and H, at 450 eV, in a periodic amorphous cell of about 72 metal atoms, made self-consistent at the one k-point (¼, ¼, ¼). Each run begins with a rough one in PBEsol, which in a charged cell gives a BRMIX warning, as it starts from neutral atoms. Every run is a single point at a structure that r²SCAN relaxed in our DFT code, in a cell that a learned potential had quenched. A defect's structure is a minimum from a search about one site. It needn't be the lowest there, nor its charge the stable one. The cell has one defect for about 100 O, and a uniform background cancels any charge. Its O are matched to the perfect film's by the least movement, which also names any vacant site, and a distance from the defect is from the nearest of that site and its H. r²SCAN and LAK are meta-GGAs, and HSE06 is a screened hybrid. A quadrupole coupling, as NMR sees it, is C_Q = eQV_zz/h, where V_zz is the largest principal value in size of the electric field gradient at the nucleus, with the atoms at rest and no spin. η is that tensor's asymmetry, from 0 to 1, and near 1 the sign of C_Q means little. Q is 2.85783 for ²H, −25.58 for ¹⁷O, 772 for ¹¹⁵In, 107 for ⁷¹Ga and 122 for ⁶⁷Zn, in mb (Pyykkö, Mol. Phys. 116, 1328, 2018), the last good to 8%. The cores are frozen, so their polarisation is left out. The atoms described are any H, any hydroxyl's O, the nearest metal to any H on metal and, where electrons are trapped, the nearby metal or pair of metals whose spheres gain most s electrons in r²SCAN. Beside an H, those must also match the metals that hold the electrons in our DFT code. If that leaves no O or no metal, the most changed one is added, which is that within 4 Å whose 1s level the defect moves most, up or down. In, Ga and Zn count as bonded to O within 2.65, 2.35 and 2.5 Å, and to H within 2.45, 2.2 and 2.25, and H to O within 1.3.", "film's_making": "The film is modelled by 7 cubic, periodic and stoichiometric cells of 161 atoms, with no surface and no hydrogen of their own. A learned potential cooled each from a melt, at 10 K/ps from 1,900 to 700 K, at no pressure. 1 more of this film's cells was dropped for beginning to crystallise. r²SCAN relaxed the cells to zero pressure, though a cube keeps a shear stress of about 1 GPa, and aged them: it put a vacancy (neutral, and +2) or a proton at each O, or a hydride beside each metal atom, relaxed, undid that and relaxed again, and kept any form that was over 0.04 eV lower with no O–O or metal–metal bond. A wider search can still find lower ones. A sputtered or ALD film isn't made so, and its structure may differ.", "known_errors": "Against PySCF's r²SCAN with all electrons in 11 small molecules, the gradients at In, Ga and Zn were on average 10 to 12% too small with the usual potentials, and 2 to 4% with semicore ones, which free the next s and p shells. With either they were about 4% too small at O, and 3% too large at H. In four cells of amorphous InGaZnO₄, semicore potentials raised In's by 10%, Ga's by 9% and Zn's by 4%. No value here is corrected for that. In five defects' cells with the usual potentials, a cutoff of 600 eV or four k-points moved an element's in r²SCAN by under 1% on average. No larger cell was tried, and no second code has repeated a film.", "lab_check": "Against seven measured couplings of Zn, Ga and O in crystalline oxides and hydroxides, r²SCAN's median miss was 20%, which misses our bar of 15%, LAK's 20% and HSE06's 18%. r²SCAN's were 20 to 26% too small at three Ga, 43% at the one Zn, and up to 17% too large at three O. With semicore potentials, which we tried afterwards, its median miss was 18%. We found none at In or H, or in a film.", "series": "Quadrupole couplings: added H atoms in amorphous In–Ga–Zn oxide (In:Ga:Zn = 2:1:2)", "cell": {"name": "cell 7, site 71", "atoms_with_no_defect": "In28 Ga14 Zn28 O91", "side_Å": 12.69, "film's_density_g/cm³": 6.03}, "charge": "−1", "hydrogen_is": "a hydroxyl", "atoms_within_4_Å_of_the_defect_or_described_below,_by_their_numbers_in_this_cell,_xyz_in_Å": "H 161: 0.00 0.00 0.00; O 77: -0.15 -0.14 0.95; O 78: 2.10 -0.88 -0.95; In 6: -2.12 -0.91 1.13; In 24: 0.74 1.57 1.92; O 81: -0.99 -0.39 -2.36; O 149: 0.18 2.77 0.32; O 153: -1.56 -2.29 -0.54; Zn 63: 2.26 -1.29 1.10; In 27: 0.70 -2.47 -1.40; O 94: 2.50 0.59 1.74; Zn 49: -1.12 1.46 -2.53; O 127: 0.89 2.01 -2.37; O 71: -3.38 0.24 -0.02; O 98: 1.47 -3.16 0.55; In 11: 2.48 0.55 -2.53; Ga 38: -2.19 -1.82 -2.22; O 133: -2.07 2.80 -1.46; O 151: -1.52 -2.62 2.26; Zn 47: 0.34 -3.11 2.25; Ga 30: 1.20 3.46 -1.23; O 147: -0.69 1.99 3.33", "about_this_form": ["In r²SCAN this form's highest filled level lies over the conduction edge or within 0.3 eV of it, so in a larger cell the band may take its electrons.", "Its H is bonded as at charge +1, and metals nearby trap the two further electrons. Except in Ga-rich films with no In, such forms nearly always lie over their site's form at +1 in HSE06, even with the Fermi level at the conduction edge."], "nuclei": [{"nucleus": "²H of atom 161", "is": "a hydroxyl's H", "neighbours_(and_how_many_O_each_metal_has)": "nearest O at 0.970 and 2.47 Å; its O has In at 2.12 Å (6 O), In at 2.17 Å (5 O)", "C_Q_MHz": {"r²SCAN": 0.289, "LAK": 0.289, "HSE06": 0.29}, "η": {"r²SCAN": 0.05, "LAK": 0.05, "HSE06": 0.05}}, {"nucleus": "¹⁷O of atom 77", "is": "a hydroxyl's O", "neighbours_(and_how_many_O_each_metal_has)": "In at 2.12 Å (6 O), In at 2.17 Å (5 O); H at 0.970 Å", "from_the_defect_Å": 0.97, "in_the_perfect_film": "In at 2.06 Å (6 O), In at 2.08 Å (5 O), In at 2.10 Å (5 O)", "moved_from_there_Å": 0.19, "in_the_perfect_film_in_r²SCAN": {"C_Q_MHz": 4.73, "η": 0.12}, "C_Q_MHz": {"r²SCAN": -6.58, "LAK": -6.88, "HSE06": -6.52}, "η": {"r²SCAN": 0.65, "LAK": 0.55, "HSE06": 0.7}}, {"nucleus": "¹¹⁵In of atom 27", "is": "a metal with a share of the trapped electrons", "neighbours": "O at 2.17, 2.20 and 2.42 Å; nearest metal Ga at 3.08 Å", "from_the_defect_Å": 2.93, "in_the_perfect_film": "O at 2.03, 2.10, 2.11, 2.22 and 2.24 Å; nearest metal Zn at 2.85 Å", "moved_from_there_Å": 1.29, "s_electrons_gained_in_r²SCAN": 0.26, "in_the_perfect_film_in_r²SCAN": {"C_Q_MHz": -304, "η": 0.08}, "C_Q_MHz": {"r²SCAN": -297, "LAK": -305, "HSE06": -320}, "η": {"r²SCAN": 0.7, "LAK": 0.66, "HSE06": 0.65}}], "other_atoms_within_4_Å": {"columns": "the atom (and its neighbours), its distance from the defect in Å, C_Q in MHz in the perfect film in r²SCAN, the same here in r²SCAN, LAK and HSE06, and η here in r²SCAN", "rows": ["O 78 (In3Zn) 2.47 4.80 2.60 2.40 2.82 0.43", "In 6 (6 O) 2.57 237 -194 -194 -202 0.66", "In 24 (5 O) 2.59 -196 -240 -240 -255 0.30", "O 81 (GaZn2, was InGaZn2) 2.59 2.22 -3.21 -3.02 -3.34 0.74", "O 149 (In2Ga2) 2.79 3.19 3.88 3.60 4.00 0.36", "O 153 (In3Ga) 2.82 3.76 -2.71 -2.57 -2.85 0.76", "Zn 63 (5 O) 2.83 -8.3 13.5 13.9 13.8 0.61", "O 94 (InZn3) 3.10 4.11 4.10 3.85 4.29 0.40", "Zn 49 (4 O) 3.13 -20.5 -25.6 -26.0 -26.9 0.34", "O 127 (InGaZn2) 3.23 2.15 2.34 2.25 2.44 0.57", "O 71 (In2Ga) 3.39 4.13 4.34 4.00 4.60 0.42", "O 98 (InGaZn2) 3.52 -4.03 -3.32 -3.29 -3.50 0.76", "In 11 (6 O) 3.58 86 131 129 138 0.12", "Ga 38 (4 O) 3.61 33.0 29.6 29.6 30.4 0.49", "O 133 (InGaZn2) 3.77 2.38 2.48 2.34 2.64 0.15", "O 151 (In2Zn2) 3.78 2.17 1.66 1.54 1.76 0.49", "Zn 47 (4 O) 3.85 -25.2 -24.2 -24.6 -25.1 0.76", "Ga 30 (5 O) 3.86 12.0 12.9 12.9 13.4 0.66", "O 147 (In4) 3.94 -2.33 -2.45 -2.26 -2.59 0.14"]}, "run_times": ["r²SCAN ground state, with core levels and field gradients, in VASP, 2 runs (161 to 162 atoms): 629 to 686 s each on 16 vCPUs (AMD EPYC).", "LAK ground state, with core levels and field gradients, in VASP (162 atoms): 467 s on 16 vCPUs (Intel Xeon).", "HSE06 ground state, with core levels and field gradients, in VASP (162 atoms): 2,132 s on 16 vCPUs (Intel Xeon)."]}